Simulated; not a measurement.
{"formula": "Hf2ZrIr", "space_group": "P4/mmm", "property": "Mössbauer parameters", "of": {"nucleus": "193Ir"}, "method": {"name": "r²SCAN", "program": "dft", "known_error": "These runs use's own PAW data, which differ from the ground state's."}, "notes": ["Spin–orbit coupling is left out, which can move the gradients at and beside Hf and Ir. In our tests it moved some heavy elements' by next to nothing, and Bi's in Bi₂Se₃ by over half."], "values": {"sites": {"Ir": {"isomer_shift_mm_per_s": 1.57, "quadrupole_splitting_mm_per_s": -1.92, "Vzz_1e21_V_per_m2": -12.4, "asymmetry": 0, "Vzz_axis": "along c"}}}, "structure": {"cell": {"a": 3.291, "c": 7.331}, "sites": [["Hf", "2g", 0, 0, 0.2825], ["Zr", "1c", 0.5, 0.5, 0], ["Ir", "1d", 0.5, 0.5, 0.5]], "relaxed_in": "r²SCAN", "starting_structure": "a calculated one from the Alexandria database"}, "ground_state": {"method": "r²SCAN", "program": "dft", "energy_above_hull_meV_per_atom": 105, "magnetic_order": "none"}, "notes_on_the_results": {"notes": ["The parameters are for atoms at rest. Velocities are for the γ ray of 73 keV. The splitting has the sign of eQVzz, for the ground level's tabulated quadrupole moment Q of +751 mb (Stone, IAEA, INDC(NDS)-0833, 2021).", "By Löwdin's projections in the DFT code, Ir's d orbitals hold 8.00 electrons, and dxy + dx²−y² − (dxz + dyz)/2 − dz² is +0.11, with z along the axis of Vzz. These counts move charge from anions to cations, so they compare only between sites with like neighbours, and to about 0.03 electron. A positive imbalance makes Vzz more positive, but uneven p orbitals, which aren't counted, often outweigh it.", "The isomer shift is against Ir metal, from the density at the nucleus by a straight line that is fitted to the measured shifts of 7 sites. So few sites make the known error itself unsure, and five of them are complex ions, which we calculated in salts of our own choice."]}, "run_times": {"this_property": ["r²SCAN single point with electric field gradients (4 atoms, 12,500 k-points): 2.0 min on 4 vCPUs (Intel Xeon).", "r²SCAN single point with electric field gradients on a coarser k-mesh as a check (4 atoms, 5,054 k-points): 98 s on 4 vCPUs (Intel Xeon).", "r²SCAN single point (4 atoms, 2,700 k-points): 15 s on 4 vCPUs (AMD EPYC).", "Together these used 15 vCPU-minutes."]}}